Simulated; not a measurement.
{"formula": "Ga4SnS7", "space_group": "Pc", "property": "point defect", "of": {"defect": "S vacancy", "site": ["S", "2a", 0.3629, 0.4198, 0.6924]}, "method": {"name": "r²SCAN supercell at one k-point, searched from several starting structures in PBEsol, corrected for its size, and set against HSE06's band edges", "program": "VASP 6.6.1, with our DFT code for the band edges and the permittivity, and pydefect 0.10.1 for the correction", "known_error": "Seven anion vacancies' levels were 0.6 eV from measured ones on average; formation energies were 0.5 eV off for Schottky and Frenkel pairs, nearly all in halides, and a like calculation of neutral oxygen vacancies was 0.8 eV off."}, "notes": ["The remaining notes are on the crystal's structure and ground state.", "The gap in r²SCAN is typically 20 to 30% too narrow, by our tests."], "values": {"host_band_gap_eV": 3.24, "stable_charges": [2, 0, -1, -2], "transition_levels": [{"charges": "+2/0", "above_valence_band_eV": 0.8, "below_conduction_band_eV": 2.45}, {"charges": "0/-1", "above_valence_band_eV": 2.44, "below_conduction_band_eV": 0.8}, {"charges": "-1/-2", "above_valence_band_eV": 2.51, "below_conduction_band_eV": 0.73}], "formation_energy_with_fermi_level_at_valence_band_top_eV": {"+2": -0.48, "0": 1.11, "-1": 3.55, "-2": 6.06, "-3": 9.76, "-4": 13.17}, "formation_energy_with_fermi_level_in_mid_gap_eV": 1.11, "growth_for_these_energies": {"favours_the_defect": "most", "chemical_potentials_from_elements_at_0_K_eV": {"S": -1.03}, "in_equilibrium_with": ["elemental Sn", "solid GaS from the Materials Project"]}, "opposite_growth": {"chemical_potentials_from_elements_at_0_K_eV": {"S": -0.28}, "in_equilibrium_with": ["solid Ga₂S₃ from the Materials Project", "solid SnS₂ from the Materials Project"], "adds_to_formation_energy_eV": 0.75}, "unpaired_electrons": {"+2": 0, "0": 0, "-1": 1, "-2": 0}}, "structure": {"cell": {"a": 7.31, "b": 6.42, "c": 12.515, "beta": 106.36}, "sites": [["Ga", "2a", 0, 0.0605, 0], ["Ga", "2a", 0.2491, 0.4251, 0.508], ["Ga", "2a", 0.3703, 0.2469, 0.2424], ["Ga", "2a", 0.5044, 0.0726, 0.0022], ["Sn", "2a", 0.8489, 0.3677, 0.1984], ["S", "2a", 0.0916, 0.0642, 0.1915], ["S", "2a", 0.2163, 0.2435, 0.9294], ["S", "2a", 0.3629, 0.4198, 0.6924], ["S", "2a", 0.4771, 0.2628, 0.4367], ["S", "2a", 0.6029, 0.0608, 0.1935], ["S", "2a", 0.7325, 0.2586, 0.9565], ["S", "2a", 0.9626, 0.2702, 0.4358]], "relaxed_in": "r²SCAN", "starting_structure": "a measured one from the Crystallography Open Database"}, "ground_state": {"method": "r²SCAN", "program": "our DFT code", "energy_above_hull_meV_per_atom": 0, "magnetic_order": "none"}, "notes_on_the_results": {"notes": ["Charges from +2 to −4 were calculated, in a supercell of 48 atoms whose images lie 9.7 Å apart. There, at one mean-value k-point, away from Γ, VASP relaxed 21 defect structures with PBEsol, and then, with r²SCAN, the best at each charge that the defect held. A relaxation stops, often at its first step in the second functional, once it is predicted to gain under 4 meV more in the first or 8 meV in the second, and that gain is counted. One that runs out of steps may have up to 50 meV left. The size correction (after Kumagai and Oba) uses a static permittivity of 8 to 21 by axis. Of three sites it is on the one that is lowest at a charge of +2, by 0.31 and 0.94 eV in PBEsol. Its other charges were started only there, and on another site its levels may differ. Of the seven sites that S has, only three were calculated.", "Aligned by the mean electrostatic potential, HSE06's valence-band top lies 0.30 eV below r²SCAN's, and its conduction-band bottom 0.25 eV above r²SCAN's, whose gap is 2.69 eV with the supercell's settings. These values leave out spin–orbit coupling, which hardly changes the ground state's gap. Unless it is said below, a deep level stays put while those edges move, so its depth changes by that edge's shift.", "The level (+2/0) takes more than one electron at once (negative U), and there the charge +1 lies 0.39 eV higher with its electron self-trapped (and its self-interaction taken out).", "At a charge of +2, its 2 nearest Ga (at first 2.22 Å away) move about 0.7 Å outwards. At a charge of 0, its 2 nearest Ga (at first 2.22 Å away) move about 0.4 Å inwards. At a charge of −1, with one unpaired electron and 54% of the atoms' spin on two Ga, its 2 nearest Ga (at first 2.22 Å away) move by 0.4 to 0.6 Å inwards. At a charge of −2, its 2 nearest Ga (at first 2.22 Å away) move by 0.3 to 0.7 Å inwards.", "At a charge of −4 it or the atoms near it can rearrange, but the best such structure that was found misses being stable by 0.63 eV where it comes nearest: one Sn atom nearby moves 1.5 Å towards the site, and then has 3 S at 2.79 to 3.28 Å and 3 Ga at 2.86 to 3.31 Å, while one other Sn atom moves 1.1 Å towards the site.", "The following capture's numbers are only for information, and aren't settled, since one of its two states is never stable. At a charge of +1 the defect can capture a hole from the valence-band top, which frees 1.19 eV. The atoms then move, by 7.6 amu^½ Å in mass-weighted distance, and give 1.11 eV to phonons, so the emission peaks at 0.08 eV. Of that relaxation, 0.15 eV is the correction for the cell's size, mostly for the ions' polarisation beyond it. The motion and its forces are only those within the cell. By the forces that set off that motion, the phonons' mean energy is 21 meV, and so the Huang–Rhys factor is 53. That makes the band 0.36 eV wide at half its height in the cold, and 0.58 eV at 300 K. The two states' parabolas cross 0.00 eV up, which is the classical barrier to capture without light. Any error in HSE06's gap passes into these energies. This capture is at the level (+2/+1), 1.19 eV above the valence-band top and 2.05 eV below the conduction-band bottom. That isn't among the levels above, since the state at a charge of +1 misses being stable by 0.39 eV where it comes nearest. In that state the electron traps itself. 44% of its orbital is on one Ga, with 38% in all on three S nearby. The Ga's 3 bonds to S, of 2.18 to 2.24 Å, lengthen by 0.12 Å. The Ga moves 0.81 Å relative to those neighbours.", "With the Fermi level at the valence-band top, the formation energy is 0.71 eV at a charge of +1. By these runs that charge is never stable.", "With the Fermi level less than 0.24 eV above the valence-band top, or less than 0.21 eV below the conduction-band bottom, its energy is below zero, so it would form until it had pushed the Fermi level back.", "The size correction reaches 3.0 eV, so the energy at a charge of −3 and −4 is less sure. The charge −1 is stable by only 0.04 eV, which is within this method's error, so it may not be stable at all. Only the nearest neighbours are listed, so longer bonds may be left out. HSE06 often makes so wide a gap too narrow, by a few tenths of an eV or, in the widest, by over 2 eV, so levels may lie further from one edge or both than is given, and one just inside the true gap may be missed. The edges' error also passes into the formation energies of charged states, and of those with a shallow or localised carrier."]}, "run_times": {"this_property": ["Our DFT code, r²SCAN single point (24 atoms, 24 k-points): 23 s on 4 vCPUs (AMD EPYC).", "Our DFT code, HSE06 single point with band energies (24 atoms, 24 k-points, bands at 2 k-points): 3.1 min on 32 vCPUs (AMD EPYC).", "Our DFT code, r²SCAN single point with band energies (24 atoms, 36 k-points, bands at 4 k-points): 13 s on 16 vCPUs (AMD EPYC).", "Our DFT code, r²SCAN DFPT Γ-point phonons, permittivity and Born charges with their ground state (24 atoms, 36 k-points, further k-points of its own for the field's response): 2.8 min on 16 vCPUs (AMD EPYC).", "pydefect, finite-size charge corrections, 30 runs: 2 to 4 s each on 4 vCPUs, summing to 84 s.", "Its runs, timed or not, include those on the perfect crystal, and any on an element, but not those behind its hull of competing phases."]}}